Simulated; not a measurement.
{"formula": "C9H16O5S", "space_group": "P2_1", "property": "relaxed structure and formation energy", "method": {"name": "r²SCAN+rVV10", "program": "dft", "known_error": "On molecular and organic crystals with hydrogen in our tests, none with a Hubbard U, it put 14 formation energies 0.1 eV per atom below their measured enthalpies, and made volumes 5% too small, on average. Its competing phases and elements may have used any of our builds. Put on one zero, their energies agreed within 0.13 meV per atom in nine of ten, but about one magnetic run in fifty ended in another state."}, "notes": ["The hull is built from a list of measured and predicted phases of these elements, in the same method. Most of those were relaxed by a learned potential and then loosely by DFT, which in a few left the potential's cell as it was.", "The formation energy leaves out zero-point energy, which matters with so much hydrogen.", "The cohesive energy is relative to free atoms, and not to free molecules.", "An organic compound can lie far above the hull and still keep, since its bonds change only over high barriers.", "The groups are judged by their atoms' distances, and leave out bonds to metals.", "A label such as C1 counts that element's sites, in the structure's order.", "The formation energy is relative to graphite, H₂ molecules, O₂ molecules and orthorhombic S₈.", "Our list of phases has no other structure of this formula, so none was compared.", "In a crystal of molecules, the gap in r²SCAN+rVV10 was typically 35 to 45% narrower than by G₀W₀ in our tests."], "structure": {"cell": {"a": 8.876, "b": 5.759, "c": 10.423, "beta": 106.34}, "sites": [["C", "2a", 0.0793, 0.016, 0.2712], ["C", "2a", 0.1459, 0.1189, 0.4097], ["C", "2a", 0.2036, 0.8312, 0.2725], ["C", "2a", 0.2046, 0.7437, 0.1354], ["C", "2a", 0.2456, 0, 0.7387], ["C", "2a", 0.2579, 0.9078, 0.6062], ["C", "2a", 0.2879, 0.6486, 0.6087], ["C", "2a", 0.3242, 0.1024, 0.4354], ["C", "2a", 0.344, 0.5866, 0.1432], ["H", "2a", 0.0372, 0.4409, 0.7426], ["H", "2a", 0.019, 0.1369, 0.0854], ["H", "2a", 0.0606, 0.4819, 0.1303], ["H", "2a", 0.1017, 0.2929, 0.4205], ["H", "2a", 0.1429, 0.9238, 0.7605], ["H", "2a", 0.1805, 0.6809, 0.3296], ["H", "2a", 0.184, 0.5548, 0.6161], ["H", "2a", 0.2071, 0.8893, 0.0685], ["H", "2a", 0.2277, 0.3049, 0.9782], ["H", "2a", 0.2332, 0.1885, 0.733], ["H", "2a", 0.3163, 0.5952, 0.518], ["H", "2a", 0.3485, 0.9527, 0.8199], ["H", "2a", 0.3513, 0.4477, 0.216], ["H", "2a", 0.3883, 0.26, 0.4261], ["H", "2a", 0.387, 0.6033, 0.6939], ["H", "2a", 0.4511, 0.6893, 0.176], ["O", "2a", 0.0574, 0.6286, 0.0816], ["O", "2a", 0.076, 0.1921, 0.1757], ["O", "2a", 0.1153, 0.9622, 0.5045], ["O", "2a", 0.3493, 0.9381, 0.3407], ["O", "2a", 0.3798, 0.0295, 0.5685], ["S", "2a", 0.3437, 0.4586, 0.9837]], "relaxed_in": "r²SCAN+rVV10", "before_relaxation": {"source": "a measured one from the Crystallography Open Database", "space_group": "P2_1", "cell": {"a": 9.165, "b": 5.845, "c": 10.528, "beta": 106.56}, "sites": [["C", "2a", 0.0805, 0, 0.272], ["C", "2a", 0.1456, 0.1014, 0.4097], ["C", "2a", 0.2039, 0.8246, 0.2719], ["C", "2a", 0.2066, 0.7376, 0.1358], ["C", "2a", 0.246, 0.0013, 0.7346], ["C", "2a", 0.2571, 0.8984, 0.6057], ["C", "2a", 0.2878, 0.6426, 0.616], ["C", "2a", 0.3187, 0.0912, 0.4343], ["C", "2a", 0.3424, 0.5841, 0.1456], ["H", "2a", 0.0187, 0.4277, 0.7385], ["H", "2a", 0.02, 0.1393, 0.106], ["H", "2a", 0.076, 0.5193, 0.12], ["H", "2a", 0.1077, 0.2556, 0.4187], ["H", "2a", 0.1567, 0.9439, 0.7543], ["H", "2a", 0.1911, 0.6932, 0.3255], ["H", "2a", 0.2015, 0.5647, 0.6301], ["H", "2a", 0.2115, 0.8688, 0.0793], ["H", "2a", 0.221, 0.3103, 0.968], ["H", "2a", 0.2397, 0.1648, 0.7265], ["H", "2a", 0.3052, 0.5888, 0.5354], ["H", "2a", 0.3347, 0.9603, 0.8049], ["H", "2a", 0.342, 0.4615, 0.2076], ["H", "2a", 0.3594, 0.2431, 0.4244], ["H", "2a", 0.3761, 0.6126, 0.689], ["H", "2a", 0.4348, 0.6722, 0.181], ["O", "2a", 0.0637, 0.6196, 0.0813], ["O", "2a", 0.0725, 0.1784, 0.1778], ["O", "2a", 0.1188, 0.9423, 0.5033], ["O", "2a", 0.3451, 0.9357, 0.3378], ["O", "2a", 0.3766, 0.0122, 0.565], ["S", "2a", 0.3455, 0.46, 0.988]]}}, "values": {"formation_energy_eV_per_atom": -0.395, "energy_above_hull_meV_per_atom": 184, "cohesive_energy_eV_per_atom": 4.4, "band_gap_eV": 5.25, "gap_is_direct": false, "least_direct_gap_eV": 5.28, "density_g_per_cm3": 1.53, "volume_Å3_per_atom": 8.25, "magnetic_order": "none", "covalent_groups_of_non_metals_per_formula_unit": {"C9H16O5S": 1}, "dimensions_of_bonding": 0, "is_polar": true, "nearest_neighbours_Å": {"H–O": 0.98, "C–H": 1.09, "H–S": 1.35, "C–O": 1.4}, "neighbours": {"C1, C2, C3 and C4": "1 H at 1.09 to 1.10 Å, 1 O at 1.42 to 1.43 Å and 2 C at 1.52 to 1.53 Å", "C5 and C7": "3 H at 1.09 Å and 1 C at 1.51 to 1.52 Å", "C6": "2 O at 1.43 and 1.44 Å and 2 C at 1.51 and 1.52 Å", "C8": "1 H at 1.09 Å, 2 O at 1.40 and 1.43 Å and 1 C at 1.53 Å", "C9": "2 H at 1.09 Å (108° apart), 1 C at 1.52 Å and 1 S at 1.82 Å (C–C–S 114°)", "H1, H4, H5, H6, H7, H8, H10, H11, H12, H13, H14, H15 and H16": "1 C at 1.09 to 1.10 Å", "H2 and H3": "1 O at 0.98 to 0.99 Å, facing 1 O at 1.68 to 1.73 Å (O–H···O 161 to 164°)", "H9": "1 S at 1.35 Å, facing 1 O at 2.63 Å (S–H···O 159°)", "O1 and O2": "1 H at 0.98 to 0.99 Å and 1 C at 1.42 to 1.43 Å", "O3, O4 and O5": "2 C at 1.40 to 1.44 Å (109 to 111° apart)", "S": "1 H at 1.35 Å and 1 C at 1.82 Å"}, "lowest_mixture_of_other_formulas": [{"formula": "H2O", "space_group": "R-3", "share_of_atoms": 0.484, "formation_energy_eV_per_atom": -1.067, "structure_is_from": "the Materials Project"}, {"formula": "CH4", "space_group": "I-43m", "share_of_atoms": 0.242, "formation_energy_eV_per_atom": -0.258, "structure_is_from": "the Materials Project"}, {"formula": "C", "share_of_atoms": 0.242}, {"formula": "S", "share_of_atoms": 0.032}], "energy_above_that_mixture_meV_per_atom": 184}, "measured": ["Measured at 100 K: a = 9.165 Å, b = 5.845 Å, c = 10.528 Å and β = 106.56° (Luboradzki et al., Acta Crystallographica E, 2006; COD 2211269). The relaxed volume is 5.4% smaller. In the measured cell, the relaxed fractional coordinates put every atom but H within 0.08 Å of its measured place, and every H within 0.34 Å. A measured place of H is often rough, above all where it was found with X-rays, which hardly see H and put it too near the atom that it is bonded to."], "notes_on_the_results": {"notes": ["DFT reaches this structure both by itself and after a learned potential has taken the relaxation's first steps. No distortion of lower symmetry was looked for, except any that an order of spins or orbitals brings, so the crystal may be unstable against one.", "Its volume ends 5% smaller than in the measured structure from which it began. The calculation leaves out thermal and zero-point expansion.", "The strongest bonds, judged by their lengths, form separate C₉H₁₆O₅S groups, and the shortest contact between those is H–O at 1.68 Å. Between atoms other than H it is O–O at 2.63 Å.", "No moments survive from a start with parallel spins.", "The band gap is indirect, from Γ to the zone-boundary point k = (0, 0, 0.5). The least direct gap lies at the zone-boundary point k = (0, 0, 0.5). Here k is in the reciprocal axes of the conventional cell."]}, "run_times": {"relaxation_and_ground_state": ["The learned potential PET-MAD, first guess at the structure, which DFT may not use (62 atoms): 48 s on 4 vCPUs (AMD EPYC).", "r²SCAN+rVV10 single point, 2 runs (62 atoms, spin-polarised): 17 s (16 k-points) and 21 s (24 k-points) on 16 vCPUs.", "r²SCAN+rVV10 relaxation, 3 runs (62 atoms): from 20 s (12 k-points, 11 steps) to 33 s (16 k-points, 13 steps) on 16 vCPUs (AMD EPYC), summing to 79 s.", "r²SCAN+rVV10 single point with band energies, 2 runs (62 atoms, 24 k-points): 20 s (bands at 27 k-points) and 32 s (bands at 60 k-points) on 16 vCPUs (AMD EPYC).", "Together these used 48 vCPU-minutes."]}}